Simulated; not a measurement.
{"formula": "Rb2CoPdO4", "space_group": "Amm2", "property": "refractive index and optical absorption", "method": {"name": "r²SCAN+U by independent particles, moved to HSE06's gap, without excitons, local fields, phonons or spin–orbit coupling", "program": "dft", "known_error": "We have no test on magnets, and in our tests on 54 other crystals with direct gaps over 1.2 eV, it missed the refractive index measured below the gap by 3% on average."}, "notes": ["The onsets share the error of HSE06's gap. In our tests on 44 magnetic insulators of 3d metals, HSE06 missed the measured gap, mostly an edge of absorption, by 0.7 eV on average, and was usually too wide.", "The remaining notes are on the crystal's structure and ground state.", "In our tests on oxides, the gap in r²SCAN with a U missed measured ones by 0.5 eV on average, and was about as often too wide as too narrow.", "r²SCAN+U can choose the wrong magnetic order, or give one to a crystal that really has none."], "caution": "Some of these results are doubtful; see the notes after them.", "structure": {"cell": {"a": 5.689, "b": 4.839, "c": 11.908}, "sites": [["Rb", "2a", 0, 0, 0], ["Rb", "2b", 0.5, 0, 0.3842], ["Co", "2a", 0, 0, 0.6931], ["Pd", "2b", 0.5, 0, 0.6878], ["O", "4c", 0.2208, 0, 0.5861], ["O", "4c", 0.229, 0, 0.7949]], "relaxed_in": "r²SCAN+U (U = 2.3 eV on Co)", "starting_structure": "a calculated one from the Open Quantum Materials Database"}, "values": {"refractive_index_at_long_wavelengths": 2.02, "electronic_permittivity": 4.09, "refractive_index_at_589_nm": 2.48, "refractive_index_at_589_nm_by_polarisation": {"along a": 3.38, "along b": 1.64, "along c": 2.08}, "birefringence_at_long_wavelengths": 0.839, "birefringence_at_589_nm": 1.745, "abbe_number": null, "onset_of_direct_absorption_at_1_per_μm_eV": 2.33, "onset_above_band_gap_eV": 0.02, "onset_of_direct_absorption_at_10_per_μm_eV": 2.35, "direct_absorption_at_589_nm_per_μm": 0, "efficiency_of_an_ideal_solar_cell_0.5_μm_thick_by_direct_absorption_percent": 14.3}, "ground_state": {"method": "r²SCAN+U", "program": "dft", "energy_above_hull_meV_per_atom": 77, "magnetic_order": "antiferromagnetic"}, "notes_on_the_results": {"notes": ["Every transition is moved up by 1.26 eV, which makes the least direct gap 2.33 eV, as in HSE06. That is also its band gap, to within 0.02 eV.", "The transition across r²SCAN+U's least direct gap is weak: its Kane energy 2|p|²/m is 0.02 eV, as a mean over polarisations (0.03 along a, 0.00 along b and 0.01 along c). No transition at that point up to 3.0 eV higher has a mean Kane energy of 1 eV. But absorption is strong just above that gap, so the transition across the least direct gap doesn't describe the edge.", "The polarisations' onsets lie close together: their spread, from where one reaches 1 per μm to where all do, is 0.07 eV.", "Up to 9 eV, the mean ε₂, smoothed by 0.1 eV, has 6 peaks, of which the lowest in energy and the most prominent are 6.8 at 2.4 eV, 3.2 at 2.9 eV, 5.2 at 5.5 eV and 6.4 at 6.6 eV.", "The mean index doesn't rise from 656 nm to 486, where it is 2.29 and 0.70, so it has no Abbe number.", "Sunlight (AM1.5G) offers 8.8 mA/cm² above the band gap of 2.31 eV, of which a film 500 nm thick on a mirror, with no reflection at its front, absorbs 7.7. With only the radiative loss of a perfect absorber with that gap, a film's efficiency would be 14.3%. That is as uncertain as the absorption near the edge.", "The shift exceeds the gap that it corrects, so the strength of the absorption near the edge is uncertain. Where that absorption is strong, the index is uncertain too, even at long wavelengths. In a magnet one shift for all transitions is crude, and those within an ion's own shell, which colour many such crystals, are missing."]}, "run_times": {"this_property": ["HSE06 single point with band energies (16 atoms, 24 k-points, bands at 5 k-points, spin-polarised): 41 s on 16 vCPUs (AMD EPYC).", "r²SCAN+U single point with independent-particle optics (16 atoms, 120 k-points, 60-point k-mesh for the optics, 160 bands, k·p interpolation between the k-points, spin-polarised): 3.1 min on 16 vCPUs (Intel Xeon).", "r²SCAN+U single point with independent-particle optics (16 atoms, 120 k-points, 1 k-point for the optics, 43 empty bands, spin-polarised): 46 s on 16 vCPUs (AMD EPYC).", "Together these used 72 vCPU-minutes."]}}